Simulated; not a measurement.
{"formula": "Rb2Cd3Br8", "space_group": "C2/m", "property": "spin–orbit splittings at the band edges", "method": {"name": "r²SCAN with spin–orbit coupling", "program": "dft", "known_error": "In our tests on 11 semiconductors with no atom heavier than tellurium, r²SCAN's split-off energies were typically 5% under the measured ones (in Carrier and Wei, arXiv:cond-mat/0403409), while its gaps are usually too narrow, and its spin splittings have had only one test against measurement (Sakano et al., arXiv:1205.3005)."}, "notes": ["The bands, and so the gap, were made self-consistent with spin–orbit coupling, with no atom moved.", "The crystal has an inversion, which with time reversal keeps every level twofold, so no band's spins are split.", "The remaining notes are on the crystal's structure and ground state.", "The gap of a halide in r²SCAN+rVV10 is typically 25 to 35% too narrow, by our tests."], "values": {"r²SCAN_gap_without_the_coupling_eV": 3.55, "r²SCAN_gap_with_the_coupling_eV": 3.5, "valence_top_at": "Γ", "conduction_bottom_at": "Γ", "valence_spin_splitting_meV": 0, "valence_spin_splitting_coefficient_α_eV_Å": 0, "conduction_spin_splitting_meV": 0, "conduction_spin_splitting_coefficient_α_eV_Å": 0}, "structure": {"cell": {"a": 16.32, "b": 8.133, "c": 7.115, "beta": 107.29}, "sites": [["Rb", "4i", 0.2604, 0, 0.8304], ["Cd", "2a", 0, 0, 0], ["Cd", "4h", 0, 0.2592, 0.5], ["Br", "4i", 0.0997, 0, 0.4004], ["Br", "4i", 0.3903, 0, 0.5471], ["Br", "8j", 0.0963, 0.2378, 0.8916]], "relaxed_in": "r²SCAN+rVV10", "starting_structure": "a calculated one from the Alexandria database"}, "ground_state": {"method": "r²SCAN+rVV10", "program": "dft", "energy_above_hull_meV_per_atom": 44, "magnetic_order": "none"}, "notes_on_the_results": {"notes": ["Without the coupling, neither edge is a threefold level that lies clear of the other bands, so no split-off energy is given."]}, "run_times": {"this_property": ["r²SCAN single point, 2 runs (13 atoms): 14 s (24 k-points) and 27 s (84 k-points) on 4 vCPUs (Intel Xeon).", "r²SCAN single point with band energies, 2 runs (13 atoms, 24 k-points): 10 s (bands at 65 k-points) and 13 s (bands at 40 k-points) on 16 vCPUs.", "r²SCAN single point with band energies (13 atoms, 24 k-points, bands at 15 k-points): 19 s on 4 vCPUs (Intel Xeon).", "r²SCAN+SOC single point with band energies (13 atoms, 24 k-points, with a search for the band edges over many further k-points): 13 s on 16 vCPUs (AMD EPYC).", "Together these used 14 vCPU-minutes."]}}